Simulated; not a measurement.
{"title": "In(CH₃)₂* → InCH₃* + CH₃*, at two bonded surface atoms (Ga–CH₃ and Sb–In(CH₃)₂) on GaSb(110)", "sort": "decomposition of an adsorbed fragment", "process": "epitaxy on GaSb from the vapour, or its doping, pretreatment or contamination", "equation": "In(CH₃)₂* → InCH₃* + CH₃*", "surface": "GaSb(110): unreconstructed, and the face of cleavage rather than the usual one of growth. It is clean but for the reacting site. The site is two bonded surface atoms (Ga and Sb), of which the first bears CH₃ and the second In(CH₃)₂. In the equation, * marks a group on the surface.", "series": [{"series": "decomposition of an adsorbed fragment, as the reaction changes (crystal: GaSb; face: (110); cover of the other sites: none; site: two bonded surface atoms; group's atom: the anion; other atom's group: CH₃)", "what_changes": "the reaction", "here": "In(CH₃)₂* → InCH₃* + CH₃*, at two bonded surface atoms (Ga–CH₃ and Sb–In(CH₃)₂)"}, {"series": "decomposition of an adsorbed fragment, as the crystal changes (reaction: In(CH₃)₂* → InCH₃* + CH₃*; face: (110); cover of the other sites: none; site: two bonded surface atoms; group's atom: the anion; other atom's group: CH₃)", "what_changes": "the crystal", "here": "GaSb, at two bonded surface atoms (Ga–CH₃ and Sb–In(CH₃)₂)"}], "method": {"slab": "The slab has 5 atomic layers, and was built at the bulk's r²SCAN+rVV10 lattice constants. Its lowest layer is held, as is the underside's ending of H. The top's reconstruction and cover were chosen, and weren't tested against others. For this record DFT relaxed all but the 24 held atoms of the slab's 85 (Ga₃₀InSb₃₀C₃H₂₁), in a periodic cell of 12.95 by 12.21 Å at 90° (1.58 nm²) that is 27.5 Å high.", "dft": "Plane-wave PAW DFT in our DFT code, with a cutoff of 510 eV (around which the plane waves fade out), a 2×2 mesh of k-points shifted from Γ by 0.5 and 0.5 of a step, Gaussian smearing of 0.02 eV and a dipole correction. Structures were converged on r²SCAN+rVV10's own forces, to 0.03 eV/Å unless a doubt says otherwise, by our optimiser, in which a learned potential only chooses the next point. Each energy is then a single point with a search for lower electronic states, magnetic ones included. The values in HSE06-D3(BJ), rev-vdW-DF2 and RPBE are such single points on r²SCAN+rVV10's structures, and not those methods' own minima or saddles. RPBE has no dispersion term, so can put a state that dispersion binds, as it does a large adsorbed molecule, far too high.", "search": "Paths were searched with the potential PET-MAD (PET-MAD-S 1.6, learned from r²SCAN without spin), with D3(BJ) added. From 11 choices of reacting atoms it relaxed 99 poses with the bonds half made, tried to climb from 16 of them to saddles, and drove the bonds from 26 other starts, and found 16 paths, repeats included. The choices were of these sorts: the group's CH₃ moves to a surface Ga atom that is bonded to its site, and its In atom bonds to a surface Ga atom that is bonded to its site; the group's CH₃ moves to a surface Ga atom that is bonded to its site, and its In atom bonds to a surface Sb atom that is two bonds from its site; the group's CH₃ moves to a surface Ga atom that is three or more bonds from its site, and its In atom bonds to a surface Ga atom that is bonded to its site; the group's CH₃ moves to a surface Ga atom that is three or more bonds from its site, and its In atom bonds to a surface Sb atom that is two bonds from its site; the group's CH₃ moves to a surface Sb atom that is two bonds from its site, and its In atom bonds to a surface Ga atom that is bonded to its site. 2 of the lowest paths were then tried in DFT. The record gives one that runs downhill from the gas if there is one, and otherwise the lowest, preferring those without side reactions. Each saddle has a negative curvature in DFT, and was followed down on both sides. A lower path, or another reaction altogether, may exist.", "zero_point_terms": "They are harmonic, from the vibrations of 17 atoms at and around the reacting bonds, with all the others held. Each is for r²SCAN+rVV10's own states, and needn't suit a method whose value is between others.", "warnings": "The optimiser's points go through the program's interface for dynamics, which can warn of a trajectory's energy whenever the search jumps to an unrelated structure. A real change of electronic state at a given structure shows against its single point, and is then listed as a doubt."}, "known_errors": ["This sort of step missed our check against measurements. Against a barrier that we estimated from the measured lifetime of SiH₃ on Si(001) and an assumed prefactor, with zero-point terms added and the lowest of our mechanisms, r²SCAN+rVV10 was 0.34 eV too low (36% of its size). On the same structures the error was 0.34 eV (37%) in HSE06-D3(BJ), 0.53 eV (56%) in rev-vdW-DF2, 0.40 eV (43%) in RPBE.", "In 94 random steps of this kind, a second search with two to four times the tries found a path more than 0.1 eV lower, or one with no barrier, in 6, where barriers averaged 1.0 eV. Six slower ones hadn't ended, and neither search can find a mechanism that wasn't among its routes.", "On our structures, mostly of non-metals, VASP's single points repeated 133 of r²SCAN+rVV10's barriers to 0.008 eV on average (1% of their mean size), and 159 reaction energies to 0.012 eV (1%). A finer k-mesh moved such values by under 0.01 eV on average (under 1%), and by 0.17 eV at most.", "Energies are electronic ones, extrapolated to no smearing, with no zero-point, thermal or entropy terms and no spin–orbit coupling. They hold for this slab and coverage, and the slab's size wasn't varied for this case."], "doubts": ["Some of these results are doubtful; see the notes after them."], "reacting_bonds": {"site_and_mechanism": "the group's CH₃ moves to a surface Ga atom that is three or more bonds from its site, and its In atom bonds to a surface Ga atom that is bonded to its site", "bonds_to_form": ["C78–Ga1", "In77–Ga7"], "bonds_to_break": ["In77–C78"]}, "outcome": "Two saddles were found on the path.", "values": [{"quantity": "barrier", "definition": "The energy of saddle 2 less that of the surface before the step. It's the path's largest rise from a minimum to a later saddle.", "eV": {"r²SCAN+rVV10": 1.2, "HSE06-D3(BJ)": 1.66, "rev-vdW-DF2": 0.95, "RPBE": 0.81}, "agreement": "The slab's 3 methods with dispersion span 0.71 eV, or 59% of r²SCAN+rVV10's value.", "zero_point_term_to_add_eV": {"r²SCAN+rVV10": -0.02}}, {"quantity": "reverse barrier", "definition": "The energy of saddle 2 less that of the path's end. It's the largest such rise on the way back from the path's end.", "eV": {"r²SCAN+rVV10": 0.99, "HSE06-D3(BJ)": 1.25, "rev-vdW-DF2": 0.89, "RPBE": 0.83}, "agreement": "The slab's 3 methods with dispersion span 0.36 eV, or 36% of r²SCAN+rVV10's value.", "zero_point_term_to_add_eV": {"r²SCAN+rVV10": -0.03}}, {"quantity": "reaction energy", "definition": "The energy of the path's end less that of the surface before the step. It's negative where the step releases energy. The product is the minimum in which this path ends, and may not be the lowest.", "eV": {"r²SCAN+rVV10": 0.21, "HSE06-D3(BJ)": 0.4, "rev-vdW-DF2": 0.06, "RPBE": -0.03}, "agreement": "The slab's 3 methods with dispersion agree on the sign, and span 0.34 eV, or 162% of r²SCAN+rVV10's value.", "zero_point_term_to_add_eV": {"r²SCAN+rVV10": 0.0}}, {"quantity": "reaction energy to the lowest product found", "definition": "The same equation's energy, to the lowest product of a separate search over sites and conformers, which a learned potential proposed and DFT relaxed. No path to that product was calculated. This case's series take this value. Its route or site, before it relaxed: the group's CH₃ moves to a surface Ga atom that is bonded to its site, and its In atom bonds to a surface Sb atom that is two bonds from its site. In it Sb5 is bonded to Ga17, Ga8, Ga9 and In77; Ga7 is bonded to C82, Sb6, Sb19 and Sb4; In77 is bonded to C78, Sb4, Sb5 and Sb14; C82 is bonded to H84, H85, H83 and Ga7.", "eV": {"r²SCAN+rVV10": -0.2, "HSE06-D3(BJ)": -0.2, "rev-vdW-DF2": -0.19, "RPBE": -0.18}, "agreement": "The slab's 3 methods with dispersion agree on the sign, and span 0.01 eV, or 5% of r²SCAN+rVV10's value. RPBE, without dispersion, has the same sign as r²SCAN+rVV10."}], "rate_constants": {"about": "log₁₀ of rates in s⁻¹ over one saddle at one site, by harmonic transition-state theory. Each takes its method's energies, and r²SCAN+rVV10's quantum vibrations of the atoms that the zero-point terms cover, with those under 50 cm⁻¹ raised to that. The spread is that of the methods with dispersion. It isn't the whole error, since tunnelling, other paths, anharmonic motion and the other atoms' entropy are left out. None is given where a barrier is too low for the theory, or from a molecule that the method binds by under 3kT. They haven't been checked against measurements, and aren't rates of growth or etching.", "tables": [{"of": "From the surface before the step over saddle 2.", "rates": [{"celsius": 400, "log10_per_second": {"r²SCAN+rVV10": 4.9, "HSE06-D3(BJ)": 1.5, "rev-vdW-DF2": 6.8, "RPBE": 7.9}, "spread_in_decades": 5.3}, {"celsius": 550, "log10_per_second": {"r²SCAN+rVV10": 6.5, "HSE06-D3(BJ)": 3.8, "rev-vdW-DF2": 8.1, "RPBE": 9.0}, "spread_in_decades": 4.3}, {"celsius": 700, "log10_per_second": {"r²SCAN+rVV10": 7.7, "HSE06-D3(BJ)": 5.3, "rev-vdW-DF2": 9.0, "RPBE": 9.7}, "spread_in_decades": 3.7}]}, {"of": "Backwards from the path's end over saddle 2.", "rates": [{"celsius": 400, "log10_per_second": {"r²SCAN+rVV10": 6.2, "HSE06-D3(BJ)": 4.2, "rev-vdW-DF2": 6.9, "RPBE": 7.4}, "spread_in_decades": 2.7}, {"celsius": 550, "log10_per_second": {"r²SCAN+rVV10": 7.5, "HSE06-D3(BJ)": 5.9, "rev-vdW-DF2": 8.1, "RPBE": 8.5}, "spread_in_decades": 2.2}, {"celsius": 700, "log10_per_second": {"r²SCAN+rVV10": 8.4, "HSE06-D3(BJ)": 7.1, "rev-vdW-DF2": 9.0, "RPBE": 9.3}, "spread_in_decades": 1.9}]}]}, "notes": ["HSE06-D3(BJ)'s values are less sure, since the program warned of saddle 2 (gap may close)."], "states": {"about": "All of these are r²SCAN+rVV10's, unless a key names another method. An atom's number is its place in the cell, and a bonded neighbour is any atom within about 1.3 times the sum of the covalent radii, which at a saddle can be a mere contact. Energies count from the surface before the step, with any arriving gas far away. An imaginary wavenumber is from DFT's curvature along a direction that the optimiser's model gave, so its size is a lower limit. Atoms' moments are Hirshfeld's. A slab's gap and edges are those of the whole thin slab at its k-points, surface states and underside included, so they aren't the material's own. Those points omit Γ, so they can overstate even the slab's gap, and serve only to compare states. The dipole is the whole cell's, and is positive where its positive end is on top.", "in_order": [{"state": "the surface before the step", "is": "a minimum", "energy_eV": 0.0, "lengths_Å": {"C78–Ga1": 5.19, "In77–Ga7": 4.54, "In77–C78": 2.17}, "bonded_neighbours_Å": {"Ga1": "Sb13 2.61, Sb12 2.62, Sb10 2.63", "Ga7": "Sb6 2.59, Sb19 2.61, Sb4 2.63", "In77": "C82 2.16, C78 2.17, Sb4 2.83", "C78": "H80 1.09, H81 1.09, H79 1.09, In77 2.17"}, "bader_charges_e": {"Ga1": 0.33, "Ga7": 0.35, "In77": 1.03, "C78": -0.39}, "gap_eV": {"r²SCAN+rVV10": 1.38, "HSE06-D3(BJ)": 1.73}, "band_edges_from_the_vacuum_eV": {"r²SCAN+rVV10": {"highest_filled": -4.72, "lowest_empty": -3.34}, "HSE06-D3(BJ)": {"highest_filled": -4.88, "lowest_empty": -3.15}}, "dipole_e_Å": 0.32}, {"state": "the path's start", "is": "a minimum", "energy_eV": -0.01, "lengths_Å": {"C78–Ga1": 2.98, "In77–Ga7": 3.52, "In77–C78": 2.17}, "other_bonds_since_the_reactants": "Sb6–In77 formed"}, {"state": "saddle 1", "is": "a saddle", "energy_eV": 0.5, "lengths_Å": {"C78–Ga1": 2.48, "In77–Ga7": 3.6, "In77–C78": 2.32}, "angles_deg": {"In77–C78–Ga1": 95, "C78–In77–Ga7": 157}, "imaginary_wavenumber_per_cm": 121, "bonded_neighbours_Å": {"Ga1": "C78 2.48, Sb13 2.64, Sb10 2.67, Sb12 2.68", "Ga7": "Sb19 2.56, Sb6 2.60, Sb4 2.60", "In77": "C82 2.18, C78 2.32, Sb4 2.90, Sb6 3.02", "C78": "H80 1.09, H79 1.09, H81 1.10, In77 2.32, Ga1 2.48"}, "bader_charges_e": {"Ga1": 0.47, "Ga7": 0.34, "In77": 0.99, "C78": -0.49}, "gap_eV": {"r²SCAN+rVV10": 1.27, "HSE06-D3(BJ)": 1.6}, "dipole_e_Å": 0.24, "other_bonds_since_the_reactants": "Sb6–In77 formed"}, {"state": "intermediate 1", "is": "a minimum", "energy_eV": 0.06, "lengths_Å": {"C78–Ga1": 2.04, "In77–Ga7": 3.4, "In77–C78": 2.69}, "other_bonds_since_the_reactants": "Sb6–In77 formed"}, {"state": "saddle 2", "is": "a saddle", "energy_eV": 1.2, "lengths_Å": {"C78–Ga1": 1.98, "In77–Ga7": 2.61, "In77–C78": 4.58}, "angles_deg": {"In77–C78–Ga1": 131, "C78–In77–Ga7": 89}, "imaginary_wavenumber_per_cm": 86, "bonded_neighbours_Å": {"Ga1": "C78 1.98, Sb13 2.66, Sb10 2.69, Sb12 2.69", "Ga7": "Sb19 2.58, Sb6 2.66, Sb4 2.69, In77 2.61", "In77": "C82 2.16, Ga7 2.61, Sb4 3.10, Sb6 3.33", "C78": "H80 1.09, H79 1.09, H81 1.09, Ga1 1.98"}, "bader_charges_e": {"Ga1": 0.65, "Ga7": 0.22, "In77": 0.64, "C78": -0.39}, "moments_muB": {"cell": 0.0}, "gap_eV": {"r²SCAN+rVV10": 0.1, "HSE06-D3(BJ)": 0.13}, "dipole_e_Å": 0.13, "other_bonds_since_the_reactants": "Sb6–In77 formed"}, {"state": "the path's end", "is": "a minimum", "energy_eV": 0.21, "lengths_Å": {"C78–Ga1": 1.98, "In77–Ga7": 2.67, "In77–C78": 4.89}, "bonded_neighbours_Å": {"Ga1": "C78 1.98, Sb13 2.63, Sb10 2.67, Sb12 2.68", "Ga7": "Sb4 2.66, Sb19 2.66, Sb6 2.68, In77 2.67", "In77": "C82 2.17, Ga7 2.67, Sb10 3.09, Sb12 3.18", "C78": "H79 1.09, H80 1.09, H81 1.09, Ga1 1.98"}, "bader_charges_e": {"Ga1": 0.67, "Ga7": 0.2, "In77": 0.7, "C78": -0.38}, "gap_eV": {"r²SCAN+rVV10": 0.46, "HSE06-D3(BJ)": 0.64}, "dipole_e_Å": 0.13, "other_bonds_since_the_reactants": "Sb10–In77 and Sb12–In77 formed, and Sb4–In77 parted"}]}, "structures": {"about": "Positions in Å of the reacting groups and the atoms that hold them, with the vacuum along +z. The slab is periodic in its plane, so two bonded atoms may be printed a cell apart. The minima and saddles are r²SCAN+rVV10's.", "the path's start": "Ga1 0.00 -0.56 15.58; Sb4 2.13 4.46 16.09; Sb6 -2.09 4.42 16.14; Ga7 0.00 5.77 15.35; Sb10 2.17 -1.86 16.27; Sb12 -2.18 -1.87 16.28; Sb13 0.00 1.41 13.85; Sb19 0.01 -4.49 13.71; In77 0.17 3.47 18.02; C78 -0.02 1.31 17.91; H79 -0.23 0.84 18.86; H80 -0.86 1.13 17.23; H81 0.92 0.92 17.50; C82 0.04 4.87 19.66", "saddle 1": "Ga1 0.01 -0.21 15.88; Sb4 2.10 4.35 16.05; Sb6 -2.07 4.33 16.08; Ga7 0.00 5.73 15.38; Sb10 2.15 -1.75 16.28; Sb12 -2.13 -1.77 16.29; Sb13 0.00 1.43 13.82; Sb19 0.02 -4.50 13.76; In77 0.11 2.89 17.58; C78 0.02 0.66 18.19; H79 -0.88 0.85 18.79; H80 -0.01 -0.42 18.03; H81 0.91 0.80 18.81; C82 -0.08 3.69 19.60", "saddle 2": "Ga1 -0.01 -0.12 16.14; Sb4 2.18 4.37 16.11; Sb6 -2.13 4.32 16.19; Ga7 -0.02 5.83 15.58; Sb10 2.11 -1.77 16.26; Sb12 -2.12 -1.79 16.27; Sb13 0.00 1.36 13.94; Sb19 0.02 -4.55 13.77; In77 0.22 5.60 18.18; C78 0.01 1.04 17.75; H79 -0.90 1.64 17.78; H80 0.07 0.43 18.65; H81 0.87 1.71 17.71; C82 0.33 4.61 20.10", "the path's end": "Ga1 0.02 0.00 16.05; Sb4 2.21 5.01 15.65; Sb6 -2.03 4.46 16.29; Ga7 -0.09 6.28 16.03; Sb10 2.00 -1.78 16.11; Sb12 -1.98 -1.78 16.17; Sb13 -0.01 1.49 13.88; Sb19 0.01 -4.64 13.69; In77 0.10 8.46 17.55; C78 0.11 1.14 17.66; H79 -0.82 1.71 17.78; H80 0.27 0.54 18.56; H81 0.94 1.84 17.56; C82 0.14 9.19 19.60"}, "notes_on_the_results": {"doubts": ["As relaxed, the path's start differs from the surface as it was built and described: it has gained 1 Sb–In bond."]}, "run_times": ["relaxations with the learned potential PET-MAD and D3(BJ) (85 atoms): 49 s on 8 vCPUs (AMD EPYC).", "search for the step's paths with the learned potential PET-MAD and D3(BJ) (85 atoms): 2,961 s on 16 vCPUs (AMD EPYC).", "r²SCAN+rVV10 relaxation in our DFT code, with the learned potential PET-MAD choosing the steps, 3 runs (85 atoms): 132 to 161 s each on 16 vCPUs (AMD EPYC, Intel Xeon).", "r²SCAN+rVV10 single point in our DFT code, with a search for lower electronic states, 13 runs (85 atoms): 142 to 1,029 s each on 16 vCPUs (AMD EPYC, AMD EPYC 9755, Intel Xeon).", "r²SCAN+rVV10 search for saddles and their ends in our DFT code, with the learned potential PET-MAD choosing the steps, 2 runs (85 atoms): 5,054 to 31,855 s each on 16 vCPUs (AMD EPYC, Intel Xeon).", "rev-vdW-DF2 single point in our DFT code, with a search for lower electronic states, 2 runs (85 atoms): 99 to 143 s each on 16 vCPUs (AMD EPYC).", "RPBE single point in our DFT code, with a search for lower electronic states, 2 runs (85 atoms): 73 to 126 s each on 16 vCPUs (AMD EPYC).", "HSE06-D3(BJ) single point in our DFT code, with a search for lower electronic states (85 atoms): 30 s on one H200.", "rev-vdW-DF2 single points on 3 structures in our DFT code, with a search for lower electronic states (85 atoms): 563 s on 16 vCPUs (AMD EPYC).", "RPBE single points on 3 structures in our DFT code, with a search for lower electronic states (85 atoms): 469 s on 16 vCPUs (AMD EPYC).", "HSE06-D3(BJ) single points on 3 structures in our DFT code, with a search for lower electronic states (85 atoms): 91 s on one H100.", "r²SCAN+rVV10 force constants by finite differences in our DFT code, 4 runs (85 atoms): 2,410 to 10,896 s each on 16 vCPUs (AMD EPYC, Intel Xeon).", "search for the lowest product with the learned potential PET-MAD and D3(BJ) (85 atoms): 237 s on 16 vCPUs (Intel Xeon).", "HSE06-D3(BJ) single point in our DFT code, with a search for lower electronic states (85 atoms): 33 s on one H100."]}